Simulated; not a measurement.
{"material": "amorphous B₀.₈Ti₀.₂O₁.₃₇N₀.₁₅ on Si", "family": "amorphous insulators on silicon, germanium and other cubic channels", "design": {"channel": "Si", "host": "B", "guest": "Ti", "share": 0.2, "nitrogen": 0.1}, "what": "band alignment of amorphous B₀.₈Ti₀.₂O₁.₃₇N₀.₁₅ and Si(001), as the mean of 10 stacks", "method": "A stack is periodic, with two abrupt interfaces on Si(001), and has no native oxide, interlayer, hydrogen or fixed charge. The insulator has just enough extra anions to take the electrons of the faces' cut bonds. The insulator was melted and quenched between the faces by the learned potential PET-MAD, with every mass set to 25 u, under restraints that keep the channel whole, its back bonds free of anions, the anions apart and the film unpolarised. Then r²SCAN relaxed it for up to about eight steps at one k-point, with the channel's inner planes held, and lined up the two sides by the potentials at their atoms. The insulator's edges are medians over 6 cells of the glass alone, which PET-MAD quenched and r²SCAN relaxed. They are from PBE0 with 1/ε∞ of exact exchange, in one snapshot of PET-MAD's zero-point and 300 K vibrations. The channel's edges are HSE06's at r²SCAN's lattice, with the valence edge raised as spin–orbit coupling raises r²SCAN's. The code is our DFT code, but for the channel's lattice and spin–orbit shift and the glass's ε∞, which are VASP's. The optical permittivity is from r²SCAN in VASP.", "check_against_measurements": {"summary": "This method failed its check, against internal photoemission from one group on 12 channels and photoemission from seven groups on silicon. Between channels, a change in the insulator's conduction edge over the channel's valence edge was 0.68 eV off (root mean square), where 0.5 was allowed and predicting no change gives 0.70. A change of insulator was 0.69 eV off for electrons, against 0.64, and 0.87 for holes, against 0.92. Without silica, both were about twice as far off as predicting no change. Against internal photoemission, the conduction edges of insulators other than silica lay 0.5 eV too low on silicon, on average, and 0.5 eV too high on germanium. Barriers for holes were 0.7 eV too high on average, and Al₂O₃'s and HfO₂'s on silicon 0.9 to 2.3 eV too high. Nine of the alloy channels weren't compared, SiGe among them. The channel's gap, which the barrier for electrons subtracts, is unchecked, as are the density, the permittivity and the bonds.", "properties": {}}, "caveats": ["The potential feels no long-range field, and it sets where the ions near the interface end up, and so the interface's dipole. Melting eight pairs again in r²SCAN moved their mean barriers by up to 0.7 eV, and the standard errors leave that out.", "A stack has a gap if r²SCAN gives it over 0.3 eV at its one k-point. The others are averaged in, and the mean is unsound if they are the majority.", "By our own rule, a cell is partly crystallised if its cations' strongest Bragg peak is over half a perfect crystal's. Glassy ones have 0.15 to 0.4 of it, and some lie between.", "The hybrid's gaps of these glasses can miss those of real films by about 2 eV either way. Silica's is 9.9 eV against a measured 8.9 (Afanas'ev and Stesmans, 2000)."], "percent_of_stacks_with_a_gap": 60.0, "channel_gap_ev": 1.117, "values": {"electron_barrier_ev": 1.487, "hole_barrier_ev": 4.179, "insulator_gap_ev": 6.783, "density_g_cm3": 2.032, "optical_permittivity": 2.579}, "standard_errors_of_sampling": {"electron_barrier_ev": 0.152, "hole_barrier_ev": 0.172, "insulator_gap_ev": 0.184, "density_g_cm3": 0.026, "optical_permittivity": 0.041}, "standard_deviation_between_stacks_ev": 0.371, "with_the_glass_edges_from": {"r2scan": {"electron_barrier_ev": 0.24, "hole_barrier_ev": 2.337}, "hse06": {"electron_barrier_ev": 0.744, "hole_barrier_ev": 3.0}, "dielectric_dependent_pbe0_at_rest": {"electron_barrier_ev": 1.654, "hole_barrier_ev": 4.238}}, "partly_crystallised_but_counted_with_the_rest": {"stacks": "0 of 10", "cells_of_the_glass": "0 of 6"}, "definitions": "The barrier for holes is the channel's valence edge less the insulator's, and that for electrons is the insulator's conduction edge less the channel's. By our own rule, the glass's valence edge passes over one filled level for every 20 anions, which in oxides usually puts it 0.2 to 0.7 eV under the highest, and with nitrogen can put it further. Its conduction edge passes over up to as many empty levels that are spread over fewer than ten atoms.", "run_times": ["r²SCAN and HSE06 on the channel's crystal in our DFT code (8 atoms): 26 s on 16 vCPUs (Intel Xeon).", "melt, quench and vibrations of the glass with PET-MAD, 6 runs (126 atoms): 2,942 to 3,735 s each on 4 vCPUs (AMD EPYC).", "r²SCAN relaxation of the glass in our DFT code, 6 runs (126 atoms): 288 to 784 s each on 16 vCPUs (AMD EPYC, Intel Xeon).", "levels of the glass in our DFT code, once with HSE06 and twice with dielectric-dependent PBE0, 6 runs (126 atoms): 261 to 479 s each on 16 vCPUs (AMD EPYC, Intel Xeon).", "melt and quench of the insulator on the channel with PET-MAD, 10 runs (242 atoms): 743 to 1,336 s each on 16 vCPUs (AMD EPYC, Intel Xeon).", "r²SCAN relaxation of the stack in our DFT code, 10 runs (242 atoms): 150 to 382 s each on 16 vCPUs (AMD EPYC, Intel Xeon)."]}